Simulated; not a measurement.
{"formula": "CuPN2", "space_group": "I-42d", "property": "band gap under pressure", "method": {"name": "r²SCAN, from cells of slightly less and more volume with the shape and atoms relaxed, at 0 K", "program": "dft", "known_error": "In our tests of r²SCAN on nine mostly stiff crystals without moments, the gap's dE/d ln V was on average 1.0 eV from the measured one and its dE/dP 7 meV per GPa, though a soft crystal's error per GPa can be many times that."}, "notes": ["The remaining notes are on the crystal's structure and ground state.", "The gap in r²SCAN is typically 20 to 30% too narrow, by our tests."], "caution": "Some of these results are doubtful; see the notes after them.", "structure": {"cell": {"a": 4.461, "c": 7.692}, "sites": [["Cu", "4a", 0, 0, 0], ["P", "4b", 0, 0, 0.5], ["N", "8d", 0.3341, 0.25, 0.125]], "relaxed_in": "r²SCAN", "starting_structure": "a calculated one from the Materials Project"}, "values": {"gap_slope_with_pressure_meV_per_GPa": -2.2, "gap_slope_with_log_volume_eV": 0.49, "least_direct_gap_slope_with_log_volume_eV": 0.27, "hydrostatic_bulk_modulus_GPa": 221}, "ground_state": {"method": "r²SCAN", "program": "dft", "energy_above_hull_meV_per_atom": 16, "band_gap_eV": 2.13, "magnetic_order": "none"}, "notes_on_the_results": {"notes": ["With 2% less and more volume (steps of 0.02 in ln V), and the shape and atoms relaxed, the pressure changes by +4.62 and −4.21 GPa, which is a bulk modulus of 221 GPa. Each 1% of volume changes a by 0.39% and c by 0.22%.", "The r²SCAN gap changes by −8 meV when squeezed and by +11 meV when stretched, so dE/d ln V is 0.49 eV and dE/dP is −2.2 meV per GPa.", "The least direct gap changes by −4 meV when squeezed and by +7 meV when stretched, so its dE/d ln V is 0.27 eV and its dE/dP is −1.2 meV per GPa.", "A slope of under 1 eV in the volume is within the method's error, so even its sign is unsure."]}, "run_times": {"this_property": ["r²SCAN relaxation in a fixed cell, 5 runs (8 atoms, 600 k-points): from 8 s (1 step) to 17 s (3 steps) on 4 vCPUs (AMD EPYC), summing to 65 s.", "r²SCAN single point with band energies, 3 runs (8 atoms, 5×5×5 k-mesh, bands at 51 k-points): 4 s each on 4 vCPUs (AMD EPYC), summing to 12 s.", "Together these used 5.1 vCPU-minutes."]}}